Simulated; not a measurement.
{"formula": "Ba3Ce2PaP6", "space_group": "C2/m", "property": "electric field gradients and quadrupole couplings", "method": {"name": "r²SCAN+rVV10", "program": "dft", "known_error": "In our tests on 74 crystals, none a known magnet or with a U, 83 quadrupole couplings lay typically 10% from the measured ones, but small ones can be far off, and in four salts with nearly degenerate d orbitals Fe's Mössbauer splittings were mostly 1.6 to 3 times too large."}, "notes": ["The gradients are for atoms at rest. Vzz is the tensor's principal value of largest size. A coupling is the size of eQVzz/h, for the isotope's tabulated quadrupole moment Q (Stone, IAEA, INDC(NDS)-0833, 2021). A site's number counts its element's sites in the structure's order.", "Spin–orbit coupling is left out, which can move the gradients at and beside Ce and Pa. In our tests it moved some heavy elements' by next to nothing, and Bi's in Bi₂Se₃ by over half.", "The gradients are those of the magnetic state, whose order, uneven filling of the orbitals or slight distortion can give a site a gradient or an asymmetry that the structure's symmetry forbids. Where it makes a site's atoms differ, the largest is given. An NQR line leaves out the hyperfine field of that order, which would split it.", "The remaining notes are on the crystal's structure and ground state.", "Few compounds of Pa have been made, so a missing competing phase is likelier than usual.", "r²SCAN leaves the 4f electron of trivalent Ce at the Fermi level, which can make an insulator a metal. A partly filled 4f shell has several states in r²SCAN, and a calculation can end in one that is up to 0.1 eV per atom above the lowest.", "r²SCAN+rVV10 can give a metal moments that are too large, or that the real one lacks, and can choose the wrong order."], "caution": "Some of these results are doubtful; see the notes after them.", "values": {"sites": {"Ba1": {"Vzz_1e21_V_per_m2": -9.06, "asymmetry": 0.14, "Vzz_axis": "at 42° to its shortest bond (to P)", "isotope": "137Ba", "quadrupole_coupling_size_MHz": 51.7, "highest_NQR_line_MHz": 25.9}, "Ba2": {"Vzz_1e21_V_per_m2": -8.42, "asymmetry": 0.01, "Vzz_axis": "at 41° to its shortest bond (to P)", "isotope": "137Ba", "quadrupole_coupling_size_MHz": 48.1, "highest_NQR_line_MHz": 24.0}, "Ce": {"Vzz_1e21_V_per_m2": null}, "Pa": {"Vzz_1e21_V_per_m2": null}, "P1": {"Vzz_1e21_V_per_m2": -0.81, "asymmetry": 0.68}, "P2": {"Vzz_1e21_V_per_m2": -0.85, "asymmetry": 0.71}}}, "structure": {"cell": {"a": 7.396, "b": 12.808, "c": 7.684, "beta": 108.7}, "sites": [["Ba", "2a", 0, 0, 0], ["Ba", "4g", 0, 0.3309, 0], ["Ce", "4h", 0, 0.1663, 0.5], ["Pa", "2d", 0, 0.5, 0.5], ["P", "4i", 0.2484, 0, 0.7058], ["P", "8j", 0.2284, 0.3397, 0.7046]], "relaxed_in": "r²SCAN+rVV10", "starting_structure": "a calculated one from the Alexandria database"}, "ground_state": {"method": "r²SCAN+rVV10", "program": "dft", "energy_above_hull_meV_per_atom": 0, "magnetic_order": "ferromagnetic", "kind_of_order_is_decided_in_this_method": false}, "notes_on_the_results": {"notes": ["In 10²¹ V/m², Vzz comes out as +4.51 (asymmetry 0.02) at Ce and +11.0 (asymmetry 0.01) at Pa. That isn't given as a value, since the f shell may be partly filled, and this calculation can't be relied on for which of its orbitals are filled.", "At P1 and P2, a coarser mesh of k-points may change the gradient by up to a quarter, or by 0.04 × 10²¹ V/m² where it is small.", "The remaining notes are on the crystal's structure and ground state.", "The magnetic order is undecided, since the lowest states are too close to rank with confidence.", "The ground state's Fermi level lies less than 0.1 eV above a gap of about 0.5 eV, with 1 electron between them for every 12 atoms. DFT can miss strong correlation in the 5f bands of protactinium, so the real states at the Fermi level may be quite different."]}, "run_times": {"this_property": ["r²SCAN+rVV10 single point with electric field gradients, 2 runs (12 atoms, spin-polarised): 2.0 min (256 k-points) and 5.8 min (576 k-points) on 16 vCPUs (Intel Xeon)."]}}